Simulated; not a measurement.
{"formula": "Sr4Bi11", "space_group": "P-1", "property": "plasma frequency and Fermi velocity", "method": {"name": "r²SCAN+rVV10", "program": "The DFT code and BoltzTraP2 26.3.1", "known_error": "In our tests on 28 metals, its plasma frequencies missed the measured ones by 13% in the median and were mostly too high, most of all in the magnets Fe and FeSn, at 1.7 and 2.6 times the measured."}, "notes": ["BoltzTraP2 interpolated the bands from 5084 irreducible k-points. The sums over the Fermi surface are at 300 K, without spin–orbit coupling. The plasma frequency is Drude's, unscreened. All electrons are taken to have one mean free path λ, which isn't calculated. Correlations that make electrons heavier are left out."], "structure": {"cell": {"a": 6.567, "b": 8.666, "c": 9.233, "alpha": 98.04, "beta": 104.12, "gamma": 91.94}, "sites": [["Sr", "2i", 0.1812, 0.3807, 0.1986], ["Sr", "2i", 0.3739, 0.9593, 0.7641], ["Bi", "1a", 0, 0, 0], ["Bi", "2i", 0.092, 0.2825, 0.8072], ["Bi", "2i", 0.1636, 0.0363, 0.3789], ["Bi", "2i", 0.2343, 0.5535, 0.6245], ["Bi", "2i", 0.3939, 0.6649, -0.0008], ["Bi", "2i", 0.4344, 0.7332, 0.3975]], "relaxed_in": "r²SCAN+rVV10", "starting_structure": "a calculated one from the Alexandria database"}, "values": {"plasma_frequency_eV": 2.78, "rms_fermi_velocity_1e5_m_per_s": 4.65, "resistivity_times_mean_free_path_1e-16_ohm_m2": 32.9, "lowest_plasma_frequency_eV": 2.07, "highest_plasma_frequency_eV": 3.29, "resistivity_times_mean_free_path_along_best_axis_1e-16_ohm_m2": 25.3, "resistivity_times_mean_free_path_along_worst_axis_1e-16_ohm_m2": 52.8}, "ground_state": {"method": "r²SCAN+rVV10", "program": "dft", "energy_above_hull_meV_per_atom": 107, "magnetic_order": "none"}, "notes_on_the_results": {"notes": ["The plasma frequency is 3.29 eV at 19° from c, 2.84 at 23° from [110] and 2.07 at 17° from [1−10], with a root mean square of 2.78. On their own k-mesh, these sums have 0.46 states per eV and atom at the Fermi level.", "The resistivity times λ is 25.3 × 10⁻¹⁶ Ω m² at 18° from c, 30.6 at 20° from [110] and 52.8 at 15° from [1−10], with a harmonic mean of 32.9."]}, "run_times": {"this_property": ["r²SCAN+rVV10 single point with band energies, 13 runs (15 atoms, 96 k-points): from 31 s (bands at 320 k-points) to 4.3 min (bands at 1,271 k-points) on 16 vCPUs, summing to 19 min.", "BoltzTraP2, band interpolation and Boltzmann transport, 4 runs (15 atoms): from 2 s (7 bands, 242 irreducible k-points) to 13 s (7 bands, 1,691 irreducible k-points) on 4 vCPUs (AMD EPYC), summing to 22 s.", "BoltzTraP2, band interpolation and Boltzmann transport (15 atoms, 7 bands, 5,084 irreducible k-points): 48 s on 32 vCPUs (AMD EPYC).", "Together these used 5.6 vCPU-hours."]}}